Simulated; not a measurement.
{"formula": "La7Fe2Zn", "space_group": "P4/mbm", "property": "a calculation that gave no result", "of": {"calculation": "magnetocrystalline anisotropy", "settings": {"functional": "r2SCAN", "self-consistent": false}}, "method": {"name": "magnetocrystalline anisotropy, for the crystal as relaxed in r²SCAN", "program": "dft"}, "notes": ["The remaining notes are on the crystal's structure and ground state.", "r²SCAN puts the magnetic metals Cr, Fe and Co too low in energy beside many of their compounds, so one that has been made can seem unstable, most of all where that element is among its competing phases.", "r²SCAN can give a metal moments that are too large, or that the real one lacks, and can choose the wrong order."], "caution": "The crystal's structure or ground state is in some doubt; see the notes after the results.", "structure": {"cell": {"a": 12.541, "c": 3.888}, "sites": [["La", "2c", 0, 0.5, 0.5], ["La", "4g", 0.1836, 0.6836, 0], ["La", "8j", 0.0607, 0.2056, 0.5], ["Fe", "4g", 0.3669, 0.8669, 0], ["Zn", "2a", 0, 0, 0]], "relaxed_in": "r²SCAN", "starting_structure": "a guess, made by putting other elements into another crystal's structure, and relaxing or resizing it with learned potentials"}, "ground_state": {"method": "r²SCAN", "program": "dft", "energy_above_hull_meV_per_atom": 132, "magnetic_order": "antiferromagnetic"}, "notes_on_the_results": {"notes": ["The anisotropy is not settled, since the spins' response to spin–orbit coupling comes out unstable. An unstable response may be the method's fault, or the calculated collinear order may be no minimum.", "The remaining notes are on the crystal's structure and ground state.", "In its magnetic order, a distortion shifts atoms by up to 0.04 Å, which is averaged out in the structure that is given."]}, "run_times": {"this_calculation": ["r²SCAN single point with force-theorem magnetic anisotropy, stopped by an error, 3 runs (20 atoms, 90 k-points, spin-polarised): 11 to 32 min each on 16 vCPUs (Intel Xeon), summing to 58 min."]}}